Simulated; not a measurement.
{"formula": "CrB2", "space_group": "P6/mmm", "property": "sound speeds, the Debye temperature, and rough estimates of the thermal conductivity", "method": {"name": "Christoffel's equation for sound, starting from the crystal as relaxed in vdW-DF2", "program": "VASP 6.6.1", "run_in": "vdW-DF2", "by_quantity": ["Debye temperature, longitudinal speed of sound, transverse speed of sound: vdW-DF2, from the elastic constants"], "in_general": "The elastic constants, from strained cells in the ground state's own method, give the speeds and the Debye temperature. Cahill's model gives the conductivity of a glass, and Slack's formula a rough one for the crystal, with no scattering calculated and the anharmonicity guessed from Poisson's ratio. In our test on 51 measured crystals, with r²SCAN's elastic constants, Slack's was typically off by a factor of 2.6, either way. The ground state's own program gives the stresses. Our own scripts fit the elastic constants to them, and apply the published formulas."}, "values": {"longitudinal_sound_speed_of_a_polycrystal_in_km/s": 9.3, "shear_sound_speed_of_a_polycrystal_in_km/s": 5.64, "Debye_mean_of_the_sound_speeds_in_km/s": 6.16, "highest_sound_speed_in_any_direction_in_km/s": 10.43, "lowest_sound_speed_in_any_direction_in_km/s": 4.76, "acoustic_impedance_of_a_polycrystal_in_MRayl": 47.2, "Debye_temperature_from_the_elastic_constants_in_K": 916, "least_lattice_thermal_conductivity_at_300_K_by_Cahill's_model_in_W/(m_K)": 1.8, "lattice_thermal_conductivity_at_300_K_by_Slack's_formula_in_W/(m_K)": null}, "structure": {"cell": {"a": 2.972, "c": 3.15}, "sites": [["Cr", "1a", 0, 0, 0], ["B", "2d", "1/3", "2/3", 0.5]], "relaxed_in": "vdW-DF2", "starting_structure": "a measured one from the Crystallography Open Database"}, "notes_on_the_results": {"notes": ["Sound, from the elastic constants by VASP's vdW-DF2: in a polycrystal 9.30 km/s lengthwise and 5.64 in shear, from a bulk modulus of 223 GPa, a shear modulus of 162 GPa and a density of 5.07 g/cm³. Its acoustic impedance is 47.2 MRayl.", "The three waves' speeds in km/s are 10.43, 6.55 and 4.76 along a; 8.57, 4.76 and 4.76 along c. Over all directions they range from 4.76 to 10.43.", "Debye temperature: 916 K, from a mean speed of 6.16 km/s, which is over the single crystal's directions and weights the slowest waves most.", "Cahill's model gives 1.80 W/(m K) at 300 K for the conductivity that its lattice would have as a glass, which is roughly the least that it could have.", "In vdW-DF2 it is a metal, whose electrons carry and scatter heat, so Slack's estimate is left out."]}, "run_times": {"this_calculation": ["The learned potential PET-OMat, finite-difference Hessian to precondition DFT's relaxation, 7 runs (6 atoms): 9 to 13 s each on 4 vCPUs (Intel Xeon), summing to 75 s.", "VASP, vdW-DF2 relaxation in a fixed cell for the elastic constants, 7 runs (6 atoms, 6,279 k-points, spin-polarised): from 8.7 min (2 steps) to 36 min (3 steps) on 16 vCPUs, summing to 3.2 h.", "Together these used 51 vCPU-hours."]}}